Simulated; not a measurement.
{"material": "FeB₄ on AlN(000-1)", "family": "contacts to nitride semiconductors", "design": {"semiconductor": "AlN", "face": "(000-1)", "contact": "FeB4"}, "name": "FeB₄ on AlN(000-1)", "semiconductor": "AlN", "semiconductor_face": "(000-1)", "contact": "FeB4", "contact_structure": "relaxed from COD 1512396", "contact_space_group": "Pnnm", "spin": "none, so any magnetic order is left out", "terminating_element": null, "segregated_element": null, "method": "Periodic cells of alternating semiconductor and contact, each with two interfaces and its own orientation of the contact, which takes the strain. The learned potential PET-MAD chose each cell's endings and arrangement. Our DFT code then relaxed all but the semiconductor's middle in r²SCAN (PAW, 480 eV). A barrier joins r²SCAN's Fermi level to the bulk's HSE06 band edges through the electrostatic potential in that middle, with spin–orbit coupling in the valence edge. It is the named face's, and the interface energy is the mean of that face's and the opposite one's. The interface energy is against the bulk semiconductor and the strained contact, whose strain energy is the learned potential's, at the chemical potentials given, which are in the middle of any range that is left free, and against the pure element for any added atoms. That with no reservoir has each cell at the potentials that favour it least, of those that the two crystals allow. A relaxation has settled once its forces are under 0.12 eV/Å and the next step promises under 0.03 eV, or once they are under 0.35 eV/Å and two steps have gained under 0.03 eV.", "check_against_measurements": {"summary": "This method failed its comparison with measurements on such contacts. Against published electron barriers of 13 contacts on GaN and AlN, it was 1.16 eV off (root mean square), though studies of n-type and p-type layers differ by more than that among themselves. Within one study, the difference between two contacts was 1.00 eV off, which is worse than the 0.42 eV of predicting none. AlGaN₂, BN, most compounds and interface energies are unchecked. That comparison came before the search was made to favour stoichiometric faces, and a rerun of most of its cases was still worse than predicting none. The calculated gaps of GaN and AlN are 3.15 and 5.61 eV, against a measured 3.43 (Liu et al., MRS Proceedings) and 6.02 (Physical Review B 82, 075208, 2010). So these values are this method's, and aren't known to be a real contact's.", "properties": {}}, "notes": ["with one cell, the barrier is that of the arrangement found, and another search could give a different one", "on this polar face the barrier is rough, as the potential's slope in the semiconductor's middle is followed in a straight line to the face", "every interface is clean and at 0 K; the search lets the outer 3 to 4 Å of each crystal mix, which for a reactive metal can take up most or all of the contact, as that may be only 11 Å thick", "the search is short and can miss the lowest arrangement, and the barriers have no image lowering or band bending", "the k-mesh is shifted to leave out the zone's centre, so states at a band's very edge aren't sampled; a negative barrier means that the Fermi level lies in the band, and its size is rough", "VASP supplied the band edges' small steps from the k-mesh to the true extrema, and the spin–orbit shift", "in choosing the cells, any more or less N than a stoichiometric face has was priced at whichever end of the semiconductor's range of chemical potentials favours it least", "the search could add or remove outer atoms, so the element that meets the contact needn't be the one that usually ends this face"], "electron_barrier_eV": 0.96, "hole_barrier_eV": 4.65, "hse06_band_gap_eV": 5.61, "interface_energy_J_per_m2": 2.18, "interface_energy_with_no_reservoir_J_per_m2": 2.31, "values_are": "means over the cells", "cells_without_a_result": 0, "barrier_standard_error_eV": 0.27, "barrier_standard_error_is": "from the 0.27 eV by which such a contact's cells usually scatter", "chemical_potentials_against_the_elements_eV": {"Al": -1.63, "N": -1.63, "Fe": -0.23, "B": -0.06}, "cells": [{"contact_face": "(100)", "contact_strains_percent": [3.6, 2.5], "area_angstrom2": 33.4, "formula": "Al36B55Fe16N36", "electron_barrier_eV": 0.96, "hole_barrier_eV": 4.65, "interface_energy_J_per_m2": 2.18, "rough_electron_barrier_at_the_opposite_face_eV": 2.38, "k_mesh": [6, 6, 1], "largest_force_eV_per_angstrom": 0.052, "relaxation_settled": true, "thickest_mixed_layer_angstrom": 0.0, "contact_atoms": 71, "contact_atoms_over_3.6_angstrom_from_the_semiconductors": 50, "structure_from_the_learned_potential": {"lattice_angstrom": [[6.212, 0.0, 0.0], [3.106, 5.38, 0.0], [-1.549, 0.928, 38.337]], "species": ["B", "B", "Fe", "Fe", "B", "B", "B", "B", "B", "B", "B", "B", "Fe", "Fe", "Al", "Al", "Al", "Al", "N", "N", "N", "N", "Al", "Al", "Al", "Al", "N", "N", "N", "N", "Al", "Al", "Al", "Al", "N", "N", "N", "N", "Al", "Al", "Al", "Al", "N", "N", "N", "N", "Al", "Al", "Al", "Al", "N", "N", "N", "N", "Al", "Al", "Al", "Al", "N", "N", "N", "N", "Al", "Al", "Al", "Al", "N", "N", "N", "N", "Al", "Al", "Al", "Al", "N", "N", "N", "N", "Al", "Al", "Al", "Al", "N", "N", "N", "N", "Fe", "B", "B", "B", "B", "B", "B", "B", "Fe", "Fe", "Fe", "B", "B", "B", "B", "B", "B", "B", "B", "Fe", "Fe", "B", "B", "B", "B", "B", "B", "B", "B", "Fe", "Fe", "B", "B", "B", "B", "B", "B", "B", "B", "Fe", "Fe", "B", "B", "B", "B", "B", "B", "B", "B", "Fe", "Fe", "B", "B", "B", "B", "B", "B"], "cartesian_positions_angstrom": [[7.764, 2.913, -14.655], [4.658, 2.912, -14.651], [1.552, 0.956, -13.919], [4.658, 0.958, -13.918], [7.764, 4.321, -13.124], [4.659, 4.322, -13.118], [1.552, 2.595, -12.65], [4.657, 2.6, -12.64], [3.104, 5.339, -12.578], [6.212, 5.339, -12.578], [6.211, 1.638, -12.531], [3.107, 1.638, -12.531], [6.22, 3.553, -11.806], [3.096, 3.553, -11.806], [6.212, 0.077, -10.297], [3.107, 0.077, -10.297], [4.661, 2.649, -10.158], [1.555, 2.649, -10.149], [3.108, 3.606, -9.67], [6.212, 3.606, -9.67], [4.659, 0.886, -9.645], [1.554, 0.884, -9.645], [6.211, 3.598, -7.732], [3.107, 3.598, -7.732], [4.659, 0.885, -7.73], [1.553, 0.884, -7.73], [1.553, 2.691, -7.196], [4.659, 2.691, -7.194], [6.212, 5.378, -7.168], [3.106, 5.378, -7.168], [0.001, -0.0, -5.254], [7.766, 2.689, -5.262], [6.213, 5.379, -5.254], [4.66, 2.689, -5.262], [4.659, 0.898, -4.692], [6.212, 3.584, -4.695], [1.553, 0.898, -4.693], [3.106, 3.584, -4.695], [4.659, 0.897, -2.781], [6.212, 3.586, -2.781], [1.553, 0.897, -2.781], [3.106, 3.586, -2.781], [0.0, 0.0, -2.193], [7.765, 2.69, -2.193], [6.212, 5.38, -2.193], [4.659, 2.69, -2.193], [0.0, 0.0, -0.294], [7.765, 2.69, -0.294], [6.212, 5.38, -0.294], [4.659, 2.69, -0.294], [4.659, 0.897, 0.294], [6.212, 3.586, 0.294], [1.553, 0.897, 0.294], [3.106, 3.586, 0.294], [4.659, 0.897, 2.193], [6.212, 3.586, 2.193], [1.553, 0.897, 2.193], [3.106, 3.586, 2.193], [0.0, 0.0, 2.781], [7.765, 2.69, 2.781], [6.212, 5.38, 2.781], [4.659, 2.69, 2.781], [0.001, 0.001, 4.664], [7.768, 2.689, 4.663], [6.213, 5.382, 4.665], [4.658, 2.689, 4.663], [4.661, 0.897, 5.293], [6.212, 3.584, 5.278], [1.552, 0.897, 5.293], [3.106, 3.587, 5.292], [6.212, 3.584, 7.141], [3.106, 3.592, 7.166], [1.549, 0.896, 7.168], [4.663, 0.896, 7.168], [6.212, 5.37, 7.783], [4.662, 2.695, 7.801], [7.762, 2.695, 7.801], [0.001, -0.0, 7.827], [6.214, 5.325, 9.63], [4.698, 2.721, 9.655], [7.73, 2.721, 9.655], [0.003, 0.004, 9.702], [4.662, 0.882, 10.285], [1.554, 0.882, 10.286], [6.214, 3.588, 10.335], [3.108, 3.619, 10.342], [3.107, 1.798, 11.372], [4.74, 0.836, 11.85], [1.475, 0.833, 11.853], [6.212, 3.54, 11.915], [3.109, 3.657, 11.942], [3.107, 0.052, 12.483], [4.612, 2.667, 12.518], [1.603, 2.665, 12.519], [6.214, 1.509, 13.06], [7.917, 4.604, 13.306], [4.508, 4.606, 13.307], [4.695, 2.781, 14.297], [7.732, 2.78, 14.298], [3.109, 0.099, 14.329], [4.642, 1.041, 14.385], [1.574, 1.041, 14.388], [6.213, 0.081, 14.538], [3.107, 3.749, 14.788], [6.214, 3.808, 14.829], [6.211, 1.846, 15.606], [3.108, 1.8, 15.581], [3.107, 5.222, 16.376], [6.214, 5.203, 16.301], [6.214, 3.543, 16.662], [3.108, 3.527, 16.627], [1.57, 0.848, 16.687], [4.648, 0.848, 16.69], [1.559, 2.536, 17.066], [4.655, 2.537, 17.066], [4.647, 4.534, 17.78], [7.777, 4.533, 17.781], [1.559, 1.156, 18.537], [4.653, 1.156, 18.538], [7.768, 2.842, 18.887], [4.659, 2.843, 18.887], [6.215, 0.153, 18.924], [3.109, 0.15, 18.916], [6.212, 3.844, 19.261], [3.106, 3.844, 19.266], [6.213, 1.848, 20.006], [3.107, 1.844, 20.009], [3.107, 5.225, 20.757], [6.213, 5.225, 20.754], [6.215, 3.537, 21.109], [3.109, 3.536, 21.109], [1.556, 0.847, 21.157], [4.662, 0.847, 21.157], [1.555, 2.533, 21.479], [4.661, 2.533, 21.479], [4.66, 4.518, 22.216], [7.767, 4.518, 22.216], [1.554, 1.142, 22.978], [4.661, 1.142, 22.978], [7.768, 2.836, 23.356], [4.662, 2.836, 23.356], [6.216, 0.138, 23.421], [3.11, 0.14, 23.419]]}, "structure_relaxed_in_r2scan": {"lattice_angstrom": [[6.212, 0.0, 0.0], [3.106, 5.38, 0.0], [-1.554, 1.116, 38.413]], "species": ["B", "B", "Fe", "Fe", "B", "B", "B", "B", "B", "B", "B", "B", "Fe", "Fe", "Al", "Al", "Al", "Al", "N", "N", "N", "N", "Al", "Al", "Al", "Al", "N", "N", "N", "N", "Al", "Al", "Al", "Al", "N", "N", "N", "N", "Al", "Al", "Al", "Al", "N", "N", "N", "N", "Al", "Al", "Al", "Al", "N", "N", "N", "N", "Al", "Al", "Al", "Al", "N", "N", "N", "N", "Al", "Al", "Al", "Al", "N", "N", "N", "N", "Al", "Al", "Al", "Al", "N", "N", "N", "N", "Al", "Al", "Al", "Al", "N", "N", "N", "N", "Fe", "B", "B", "B", "B", "B", "B", "B", "Fe", "Fe", "Fe", "B", "B", "B", "B", "B", "B", "B", "B", "Fe", "Fe", "B", "B", "B", "B", "B", "B", "B", "B", "Fe", "Fe", "B", "B", "B", "B", "B", "B", "B", "B", "Fe", "Fe", "B", "B", "B", "B", "B", "B", "B", "B", "Fe", "Fe", "B", "B", "B", "B", "B", "B"], "cartesian_positions_angstrom": [[7.766, 2.852, -14.688], [4.66, 2.852, -14.689], [1.554, 0.905, -13.965], [4.66, 0.905, -13.966], [7.765, 4.295, -13.104], [4.659, 4.296, -13.102], [1.553, 2.549, -12.706], [4.659, 2.55, -12.705], [3.106, 5.325, -12.566], [6.212, 5.325, -12.566], [6.212, 1.575, -12.477], [3.106, 1.575, -12.477], [6.214, 3.501, -11.852], [3.105, 3.501, -11.852], [6.212, 0.073, -10.353], [3.106, 0.073, -10.353], [4.659, 2.629, -10.191], [1.553, 2.629, -10.19], [3.106, 3.609, -9.676], [6.212, 3.609, -9.676], [4.659, 0.87, -9.636], [1.553, 0.87, -9.636], [6.212, 3.601, -7.777], [3.106, 3.601, -7.777], [4.659, 0.882, -7.757], [1.553, 0.881, -7.757], [1.553, 2.693, -7.185], [4.659, 2.693, -7.185], [6.212, 5.377, -7.153], [3.106, 5.377, -7.153], [0.0, -0.001, -5.266], [7.765, 2.691, -5.28], [6.212, 5.379, -5.266], [4.659, 2.691, -5.28], [4.659, 0.899, -4.675], [6.212, 3.584, -4.677], [1.553, 0.899, -4.675], [3.106, 3.584, -4.677], [4.659, 0.897, -2.781], [6.212, 3.586, -2.781], [1.553, 0.897, -2.781], [3.106, 3.586, -2.781], [0.0, 0.0, -2.193], [7.765, 2.69, -2.193], [6.212, 5.38, -2.193], [4.659, 2.69, -2.193], [0.0, 0.0, -0.294], [7.765, 2.69, -0.294], [6.212, 5.38, -0.294], [4.659, 2.69, -0.294], [4.659, 0.897, 0.294], [6.212, 3.586, 0.294], [1.553, 0.897, 0.294], [3.106, 3.586, 0.294], [4.659, 0.897, 2.193], [6.212, 3.586, 2.193], [1.553, 0.897, 2.193], [3.106, 3.586, 2.193], [0.0, 0.0, 2.781], [7.765, 2.69, 2.781], [6.212, 5.38, 2.781], [4.659, 2.69, 2.781], [-0.0, -0.006, 4.677], [7.77, 2.685, 4.676], [6.212, 5.379, 4.674], [4.654, 2.685, 4.676], [4.661, 0.891, 5.278], [6.212, 3.581, 5.254], [1.551, 0.891, 5.278], [3.106, 3.584, 5.289], [6.212, 3.573, 7.129], [3.106, 3.589, 7.198], [1.541, 0.884, 7.175], [4.671, 0.884, 7.175], [6.212, 5.357, 7.747], [4.675, 2.682, 7.756], [7.748, 2.682, 7.756], [0.0, -0.001, 7.813], [6.212, 5.311, 9.619], [4.694, 2.732, 9.639], [7.729, 2.732, 9.639], [0.0, -0.01, 9.758], [4.618, 0.895, 10.219], [1.594, 0.895, 10.219], [6.212, 3.584, 10.339], [3.106, 3.575, 10.181], [3.107, 1.896, 11.373], [4.701, 0.806, 11.79], [1.512, 0.806, 11.79], [6.212, 3.492, 11.963], [3.106, 3.586, 12.287], [3.106, 0.101, 12.45], [4.618, 2.647, 12.624], [1.595, 2.648, 12.623], [6.213, 1.441, 12.822], [7.824, 4.679, 13.338], [4.6, 4.678, 13.338], [4.648, 2.957, 14.382], [7.774, 2.955, 14.38], [3.106, 0.292, 14.411], [4.653, 1.269, 14.275], [1.56, 1.267, 14.276], [6.211, 0.311, 14.472], [3.106, 3.975, 14.862], [6.212, 3.957, 14.806], [6.211, 1.976, 15.693], [3.106, 1.967, 15.652], [3.106, 5.374, 16.38], [6.212, 5.374, 16.359], [6.211, 3.693, 16.668], [3.105, 3.693, 16.665], [1.554, 0.994, 16.746], [4.657, 0.994, 16.746], [1.558, 2.689, 17.087], [4.654, 2.689, 17.087], [4.66, 4.678, 17.837], [7.763, 4.678, 17.837], [1.557, 1.283, 18.609], [4.654, 1.283, 18.609], [7.766, 2.976, 18.915], [4.657, 2.976, 18.915], [6.212, 0.285, 18.989], [3.106, 0.284, 18.993], [6.211, 3.971, 19.288], [3.106, 3.974, 19.293], [6.211, 1.989, 20.047], [3.105, 1.992, 20.051], [3.106, 5.381, 20.826], [6.212, 5.382, 20.829], [6.21, 3.681, 21.156], [3.105, 3.682, 21.159], [1.551, 0.999, 21.24], [4.658, 0.999, 21.24], [1.551, 2.686, 21.516], [4.659, 2.686, 21.516], [4.659, 4.656, 22.247], [7.764, 4.656, 22.247], [1.552, 1.269, 23.06], [4.659, 1.269, 23.06], [7.764, 2.975, 23.409], [4.659, 2.975, 23.409], [6.212, 0.273, 23.508], [3.106, 0.274, 23.508]]}}], "notes_on_the_results": {"notes": ["the search could add or remove atoms at the chemical potentials given, as if from a reservoir, and the interface energy includes what that gained; had the two crystals been their only source, with pure elements left over, the same cells would give 2.31 J/m², or less if those elements reacted in turn"]}, "run_times": ["structure search with the learned potential PET-MAD, 2 runs (143 to 207 atoms): 992 to 1,393 s each on 16 vCPUs (AMD EPYC).", "r²SCAN relaxation in our DFT code (143 atoms): 505 s on 16 vCPUs (Intel Xeon).", "r²SCAN single point in our DFT code (143 atoms): 1,066 s on 16 vCPUs (Intel Xeon)."]}